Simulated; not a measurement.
{"formula": "Cu5Au4", "space_group": "I4/mmm", "property": "Bader charges", "method": {"name": "r²SCAN, with Bader's analysis of the density", "program": "our DFT code", "known_error": "In our tests on over 100 crystals, our DFT code's and VASP's mean charges of an element differed by 0.01 e in the median, and by about 0.3 e at most, in perchlorates, where our DFT code's match a calculation with all the electrons."}, "notes": ["A Bader charge is not an oxidation state: in a salt it's usually smaller, and in an alloy it also counts how the atoms share the space.", "Our own script averages the atoms' charges, and gives any maximum of the density on a bond between two like atoms of a non-metal or metalloid to those atoms.", "Electrons between the atoms, as in an electride, count as an atom's unless the density has a maximum there.", "The values leave out spin–orbit coupling."], "structure": {"cell": {"a": 8.149, "c": 3.865}, "sites": [["Cu", "2a", 0, 0, 0], ["Cu", "8h", 0.339, 0.339, 0], ["Au", "8i", 0.316, 0, 0]], "relaxed_in": "r²SCAN", "starting_structure": "a calculated one from the Alexandria database"}, "values": {"mean_charges_e": {"Cu": 0.28, "Au": -0.35}, "mean_basin_volumes_Å3": {"Cu": 11.3, "Au": 18.0}}, "ground_state": {"method": "r²SCAN", "program": "our DFT code", "energy_above_hull_meV_per_atom": 9, "magnetic_order": "none"}, "run_times": {"this_property": ["Our DFT code, r²SCAN single point with Bader charges (9 atoms, 648 k-points): 32 s on 4 vCPUs (AMD EPYC)."]}}